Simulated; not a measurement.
{"material": "amorphous Zn₅₀Ge₂₅W₂₀Al₅ oxide", "nominal_atomic_percent": {"Al": 1.87, "Ge": 9.35, "O": 62.62, "W": 7.48, "Zn": 18.69}, "how_its_cells_were_made": "The learned potential PET-MAD-S 1.6 cooled 6 melts of about 101 atoms (starting temperature 3000 to 3400 K) at 66 to 75 K/ps, with its pressure corrected to DFT's, to 45% of their starting temperature, and then to 300 K in a few ps. VASP, in r²SCAN+rVV10 without spin, then relaxed each glass's atoms and volume at 0 K. Springs kept the hot anions from pairing. So fast a quench leaves more disorder than a real glass has, and the composition may really crystallise or unmix.", "cell": "Number 3 of 6. One cell's values scatter about the glass's.", "atoms_in_the_cell": {"Al": 2, "Ge": 10, "O": 63, "W": 7, "Zn": 19}, "structure": {"method": "A learned potential's quench, last relaxed in r²SCAN+rVV10 by our DFT code.", "cubic_cell_side_angstrom": 11.138, "positions_angstrom": {"Al": [[7.77, 4.89, 6.56], [9.67, 2.78, 5.52]], "Ge": [[8.34, 6.11, 3.62], [7.93, 3.72, 9.26], [0.35, 1.9, 8.19], [10.62, 5.33, 0.19], [10.89, 8.16, 10.25], [11.01, 5.12, 3.48], [9.12, 1.54, 10.19], [1.92, 4.28, 9.68], [3.52, 1.91, 4.27], [7.06, 10.63, 0.14]], "O": [[3.19, 3.15, 3.11], [10.78, 1.41, 9.75], [10.89, 0.31, 2.05], [2.79, 6.71, 6.57], [10.44, 3.86, 4.46], [8.87, 5.74, 11.12], [4.88, 5.75, 3.8], [8.71, 0.1, 11.02], [1.58, 5.25, 3.67], [8.09, 1.92, 8.77], [6.36, 6.59, 0.16], [7.53, 7.04, 8.81], [8.66, 4.71, 8.08], [2.18, 0.95, 0.36], [9.23, 9.71, 3.54], [10.8, 7.66, 8.57], [6.81, 9.06, 10.51], [0.13, 4.25, 10.12], [4.91, 8.32, 1.89], [7.46, 0.56, 6.12], [4.19, 8.2, 8.19], [5.33, 2.16, 4.2], [7.89, 6.16, 5.32], [6.88, 10.62, 1.85], [10.49, 2.61, 7.03], [6.19, 10.14, 4.34], [4.05, 9.99, 0.02], [2.61, 4.22, 0.16], [8.21, 9.05, 6.16], [0.06, 6.39, 6.12], [10.03, 6.56, 3.42], [6.07, 10.21, 7.8], [2.99, 8.24, 4.59], [4.75, 1.25, 1.38], [3.49, 0.26, 3.62], [2.03, 9.35, 1.76], [0.37, 6.86, 0.12], [8.04, 3.33, 5.79], [0.79, 10.43, 4.54], [9.28, 8.41, 10.87], [6.33, 4.09, 9.7], [7.34, 7.32, 2.83], [3.51, 10.23, 6.29], [0.73, 9.59, 10.31], [3.43, 0.03, 9.01], [6.03, 5.06, 6.75], [7.94, 4.61, 2.88], [1.57, 5.82, 8.69], [11.04, 4.55, 1.73], [2.87, 6.68, 1.88], [1.82, 2.83, 8.58], [9.75, 1.23, 4.58], [3.73, 4.7, 9.12], [8.69, 3.16, 10.86], [5.43, 8.23, 5.9], [0.91, 0.35, 7.62], [5.3, 2.18, 7.38], [4.17, 2.24, 10.0], [5.62, 4.4, 1.36], [1.67, 8.78, 7.28], [3.26, 7.56, 10.55], [2.75, 1.87, 5.84], [5.99, 0.43, 10.29]], "W": [[3.66, 8.46, 6.37], [3.33, 8.2, 1.06], [7.72, 7.36, 10.47], [10.42, 10.98, 3.69], [6.82, 10.03, 6.1], [3.89, 0.77, 11.04], [1.01, 7.0, 7.4]], "Zn": [[7.35, 9.18, 3.06], [5.16, 4.01, 8.05], [3.04, 6.42, 3.9], [2.51, 9.79, 3.59], [4.62, 3.96, 10.93], [4.86, 9.66, 9.3], [1.79, 10.16, 8.76], [5.69, 6.43, 2.07], [5.11, 3.85, 3.11], [1.85, 0.14, 5.98], [5.84, 6.37, 5.35], [0.94, 10.71, 0.73], [3.76, 6.55, 8.99], [7.55, 4.4, 1.04], [6.34, 0.97, 8.45], [6.46, 2.24, 5.77], [3.48, 1.67, 7.9], [2.1, 4.33, 1.97], [5.42, 0.28, 2.97]]}}, "density": {"method": "The volume that VASP's r²SCAN+rVV10 gave after the learned potential's quench.", "known_error": "It was 4% from the measured density (root mean square) in 45 oxide glasses and dense films.", "g_per_cm3": 5.19}, "thermal_conductivity": {"method": "Calculated by the harmonic theory of Allen and Feldman, in r²SCAN+rVV10 without spin, by our plane-wave PAW DFT code. That relaxed the cell's atoms again at its volume, to 0.003 eV/Å, and found its force constants by perturbation theory, at 500 eV and Γ. They were interpolated to 4×4×4 wavevectors, with the long-ranged forces of the Born charges. A mode's diffusivity sums its couplings to the others by the heat flux, and we gave that sum's delta function a Gaussian's standard deviation of 0.99 meV, which is four spacings of the lower half of the modes. The modes have Bose–Einstein statistics, and the structure is frozen at every temperature. Anharmonicity, the long free paths of sound waves, any electrons' heat and a film's interfaces are left out.", "known_error": "It usually reads low, and it failed its check on films. For about 55 bulk oxide glasses at room temperature, it gave a median 0.8 of the measured value, and 0.65 to 1.1 for eight in ten. About a quarter of those were measured as diffusivities, which we multiplied by our own heat capacities. For 19 oxide and nitride films the median was 0.8 too, but that range was 0.5 to 1.6, and it predicted the changes between one laboratory's films no better than assuming none. In–Zn and In–Ga–Zn oxides read 0.45 to 0.75, and no oxide of Hf or Zr could be checked. Other temperatures are nearly unchecked, and the cold values can be much lower still, as Si₃N₄'s was at 100 K.", "at_300_k_w_per_m_k": 0.562, "along_x_y_and_z_at_300_k_w_per_m_k": [0.534, 0.542, 0.609], "by_temperature_w_per_m_k": {"100 K": 0.35, "150 K": 0.441, "200 K": 0.496, "250 K": 0.535, "300 K": 0.562, "400 K": 0.597, "500 K": 0.618, "600 K": 0.63}}, "dielectric_response": {"method": "Perturbation theory in r²SCAN+rVV10 by our DFT code, on a shifted 2×2×2 mesh, with the ions' part from the harmonic modes at Γ. One soft mode can dominate that part in a cell.", "known_error": "These weren't themselves checked against measurements. In 356 oxide cells both constants were a median 2% above those of a method in VASP, whose static constant erred by about 25% against measured oxides. That one was 1.6 to 1.8 times too high for five of nine films with much La or Zr, and only 0.4 to 0.6 of the four highest measured constants, those of Nb₂O₅, SrTa₂O₆, LaLuO₃ and a bismuth borate.", "electronic_dielectric_constant": 3.39, "static_dielectric_constant": 10.4, "mean_born_charges_e": {"Al": 3.06, "Ge": 3.38, "O": -1.83, "W": 4.82, "Zn": 2.19}}, "run_times": ["r²SCAN+rVV10 relaxation, perturbation theory with a field and Allen–Feldman sums in our DFT code (101 atoms): 712 s on 16 vCPUs (AMD EPYC)."]}